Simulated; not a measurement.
{"formula": "HgInPSe", "space_group": "R3m", "property": "electronic permittivity and Born charges", "method": {"name": "HSE06 perturbation theory, with the ions held, on the structure from r²SCAN+rVV10", "program": "dft", "known_error": "In our tests of HSE06 on 19 crystals without moments, the electronic permittivity was typically 2% from the measured one, and at worst 35% too low."}, "notes": ["The indices and the reflectance, at normal incidence, hold well below the gap and above the vibrations, and the polarisability is by Clausius and Mossotti's relation. A single permittivity is a mean over directions, and the single index and the reflectance follow from the mean electronic permittivity. The principal indices are listed lowest first, and the birefringence is their spread.", "Tensors have x along a and y in the plane of a and b, and a Born tensor is that of the atom at its site's listed position, with a row for each direction of the field.", "The structure's stability wasn't tested in HSE06.", "The remaining notes are on the crystal's structure and ground state.", "The ground state's two gaps alone don't show whether spin–orbit coupling has inverted the bands."], "caution": "Some of these results are doubtful; see the notes after them.", "structure": {"cell": {"a": 4.213, "c": 21.064}, "sites": [["Hg", "3a", 0, 0, 0], ["In", "3a", 0, 0, 0.4868], ["P", "3a", 0, 0, 0.1171], ["Se", "3a", 0, 0, 0.6111]], "relaxed_in": "r²SCAN+rVV10", "starting_structure": "a calculated one, made by putting other elements into a structure from the Materials Project or the Crystallography Open Database and relaxing it with the learned potential PET-OMat"}, "values": {"electronic_permittivity": 9.53, "refractive_index": 3.09, "principal_refractive_indices": [3.056, 3.056, 3.149], "birefringence": 0.094, "reflectance_below_the_gap": 0.261, "electronic_polarisability_Å3_per_formula_unit": 19.1, "electronic_permittivity_tensor": [[9.34, 0, 0], [0, 9.34, 0], [0, 0, 9.92]], "born_charges_e": [{"site": "Hg", "mean": 2.56, "tensor": [[2.64, 0, 0], [0, 2.64, 0], [0, 0, 2.39]]}, {"site": "In", "mean": 2.79, "tensor": [[2.66, 0, 0], [0, 2.66, 0], [0, 0, 3.05]]}, {"site": "P", "mean": -2.47, "tensor": [[-2.69, 0, 0], [0, -2.69, 0], [0, 0, -2.01]]}, {"site": "Se", "mean": -2.88, "tensor": [[-2.61, 0, 0], [0, -2.61, 0], [0, 0, -3.43]]}]}, "ground_state": {"method": "r²SCAN+rVV10", "program": "dft", "energy_above_hull_meV_per_atom": 29, "magnetic_order": "none"}, "notes_on_the_results": {"notes": ["Where the gap without exact exchange is narrow or closed, as it is here, HSE06's electronic permittivity can be far off.", "Spin–orbit coupling may invert the bands, and these values, which leave it out, could then be far off.", "The remaining notes are on the crystal's structure and ground state.", "In r²SCAN+rVV10, a gap as narrow as this crystal's is often half the real one, or less."]}, "run_times": {"this_property": ["HSE06 single point (4 atoms, 75 k-points): 10 s on 16 vCPUs (AMD EPYC).", "HSE06 DFPT permittivity and Born charges with their ground state (4 atoms, 75 k-points): 3.0 min on 16 vCPUs (AMD EPYC).", "HSE06 DFPT permittivity and Born charges with their ground state (4 atoms, 256 k-points, 2,048-point non-uniform k-mesh for the field's response in a reduced basis, 3×3×3 k-mesh for the exact exchange in that response): 7.8 min on 32 vCPUs (AMD EPYC).", "Together these used 5.0 vCPU-hours."]}}